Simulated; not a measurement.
{"material": "amorphous SiO₂/largely crystalline HfO₂ with an oxide layer of Tb, at 10.9×10¹⁴ cations/cm²", "family": "thinner and thicker dipole layers between amorphous silica and largely crystalline hafnia", "design": {"dopant": "Tb", "codopant": null, "share": 50, "cations": 12}, "added_cations_1e14_per_cm2": {"Tb": 10.88}, "method": "Learned potentials made this structure. NEP89 quenched the two films, and PET-MAD relaxed them, and then, with every mass set to 25 u, melted the middle of the stack at 5000 K, held it at 3200 K for 4.5 ps, cooled it to 1400 K in 9 ps and then to 100 K, and relaxed it. r²SCAN in our DFT code at 500 eV (PAW, Γ point, dipole correction) then relaxed it for up to 12 steps, towards 0.12 eV/Å. Atoms tagged 0 stayed where the potentials put them, and those tagged 2 moved as one body. The undoped stacks' and crystalline oxides' values were calculated beforehand in our DFT code, with the same PAW files. A threshold shift is the vacuum step of a blank, which is the same stack with a layer of HfO₂, less this stack's. The learned potential is poor for open 4f shells, so it melted Y in place of Tb, and only the DFT relaxation tells the two apart. There Tb is trivalent, with its 4f electrons held in the core, so their levels are left out of the gap. The blank's layer has as many cations as this one. What HSE06 adds to the blank is taken from a blank with eight. No cell was tested for whether bonds still join the silica to the hafnia.", "check_against_measurements": "At this dose the method failed its check. With La, Al and Y, mean shifts from the blank were 0.37 V off, where predicting no shift gives 0.29, though the three came out in the measured order. From the stack with no layer, which wasn't the check's zero, they were 0.20 V off. The measured values were interpolated or scaled from other doses, and the other elements and quantities are unchecked at this one. No measured shift was compared for Tb.", "limits": "There is no silicon channel, gate metal or fixed charge, and the layer was put at the interface by hand. The potentials have no explicit long-range electrostatics. PET-MAD's energies favour large dipoles more than r²SCAN's do, so it probably exaggerates differences between layers. The slab's free faces can set its gap. The melt's height is fixed by an assumed volume for each oxide, which the added thickness mostly repeats.", "note": "This is one small glass. Its step scatters from glass to glass by 0.6 to 1.2 V, depending on the layer, so only the mean of many is a prediction. A state's shares are as our DFT code divides it among the atoms, and another division would give other shares.", "caution": "Some of these results are doubtful; see the notes after them.", "zero_of_the_shifts": "The blank only adds HfO₂ to HfO₂, which should shift nothing, yet its vacuum step lies 0.41 ± 0.05 V from that of the stack with no layer, for an unknown cause. So the zero of these shifts is unsure by about that much, and those from the blank were mostly more negative than the measured ones.", "threshold_shift_of_all_cells_V": {"mean": -0.633, "standard_error": 0.089, "cells": 128, "mean_from_the_stack_with_no_layer": -0.223}, "r2SCAN": {"vacuum_step_hafnia_less_silica_eV": -2.448, "slab_gap_eV": 3.45, "highest_filled_state_shares": {"O": 0.96, "Si": 0.02, "Hf": 0.0, "Tb": 0.02}, "lowest_empty_state_shares": {"O": 0.4, "Si": 0.0, "Hf": 0.6, "Tb": 0.0}, "threshold_shift_V": 0.592, "largest_force_left_eV_per_angstrom": 0.104, "dopants": {"Tb": {"effective_coordination_number": 5.36, "oxygen_bond_angstrom": 2.29, "share_of_its_oxygens_on_Si": 0.43, "share_of_its_oxygens_on_Hf": 0.55}}, "Si_O_Si_bridges": 39, "oxygens_on_one_Si": 18, "O_O_bonds": 0}, "structure_from_the_learned_potentials": {"cell_angstrom": [10.5, 10.5, 31.0], "elements": "O O Si O O Si O Si Si O O O Si O O O O O O O O O O Si O O O O O Si Si O Si Si O O O O Si O O O O Si Si O Si Si Si O O Si Si O Si O O O Si O O O Si O Si O O Si O O O Si O O Hf O O O Hf O Hf O O O O O O Hf O O Hf O O O O O Hf O Hf O Hf O Hf O Hf Hf O Hf Hf Hf O Hf O O Hf O O Hf O Hf O Hf O O O O O O O O Hf Hf O Hf O O O O Hf O Hf O O O Tb Tb O O O Tb Tb O O Tb Tb O O Tb O O Tb O Tb O O O O O O Tb Tb Tb O O", "tags": "101110010000011110111100011001100101111000100010100000101101001000011010121221211211122112111121122211222212222121212122112212211112111222211212111111111111111111111111111111", "positions_angstrom": [[7.359, 5.996, 10.669], [4.267, 9.809, 8.912], [2.22, 1.128, 11.93], [6.266, 7.674, 14.065], [2.818, 2.415, 12.606], [1.011, 0.326, 6.865], [6.202, 9.382, 6.991], [5.997, 8.642, 12.82], [4.406, 6.244, 7.333], [1.91, 1.123, 5.763], [3.037, 5.492, 7.724], [6.726, 3.792, 5.304], [10.164, 8.204, 6.752], [1.108, 6.376, 10.076], [6.935, 1.498, 11.414], [2.846, 10.261, 12.693], [10.474, 4.528, 17.765], [7.624, 4.59, 7.722], [1.871, 7.908, 12.887], [7.099, 8.435, 11.631], [5.373, 2.101, 13.65], [2.595, 0.964, 10.349], [8.337, 10.475, 7.982], [10.288, 6.881, 9.293], [7.386, 8.302, 9.03], [1.761, 3.927, 9.429], [2.608, 10.232, 15.684], [5.408, 3.419, 7.585], [9.9, 5.67, 8.287], [2.95, 8.718, 12.027], [7.78, 5.077, 11.972], [10.489, 1.35, 7.57], [3.357, 1.663, 6.29], [1.718, 4.967, 10.702], [8.288, 2.269, 6.65], [0.711, 4.544, 11.938], [3.211, 5.177, 11.244], [3.149, 3.068, 15.996], [7.735, 7.576, 10.441], [9.252, 4.658, 5.8], [2.946, 2.609, 7.571], [0.332, 9.541, 6.139], [2.466, 8.893, 10.476], [2.288, 4.052, 7.899], [7.985, 3.82, 6.332], [8.599, 2.178, 9.286], [7.628, 2.635, 10.503], [4.647, 9.438, 7.371], [2.767, 10.122, 9.453], [0.233, 6.815, 6.117], [1.908, 10.267, 8.089], [6.268, 4.406, 8.575], [8.918, 1.454, 7.888], [4.84, 5.424, 5.968], [3.414, 4.64, 15.52], [10.433, 8.205, 8.366], [8.003, 1.627, 13.801], [6.418, 3.578, 9.943], [7.622, 9.087, 7.645], [9.346, 7.432, 10.494], [4.16, 0.255, 6.518], [5.475, 5.844, 8.542], [9.552, 4.398, 16.328], [4.175, 7.852, 7.124], [10.364, 5.351, 6.755], [8.543, 8.26, 6.592], [1.026, 4.237, 6.898], [6.615, 1.269, 13.032], [4.514, 8.336, 12.189], [4.233, 2.712, 5.374], [6.136, 10.21, 13.249], [5.255, 3.833, 5.989], [8.544, 2.702, 19.93], [6.684, 0.776, 25.636], [9.805, 4.184, 19.94], [6.687, 4.275, 25.646], [1.433, 0.774, 25.636], [8.38, 5.528, 20.506], [2.728, 9.516, 25.267], [4.987, 4.787, 15.14], [6.73, 6.153, 21.52], [9.454, 2.523, 23.877], [2.749, 4.409, 21.717], [0.138, 4.228, 21.882], [0.408, 6.04, 19.936], [9.126, 7.775, 25.689], [6.732, 6.022, 23.684], [9.537, 7.718, 16.601], [5.816, 4.341, 21.938], [6.729, 9.525, 23.679], [4.251, 7.922, 20.145], [0.659, 0.782, 21.999], [2.867, 5.725, 16.593], [5.515, 7.85, 22.002], [6.733, 2.532, 23.682], [2.907, 6.392, 19.743], [1.763, 5.829, 18.182], [1.481, 6.02, 23.684], [2.731, 2.519, 25.27], [6.685, 7.776, 25.638], [9.459, 7.547, 20.142], [8.236, 0.423, 21.194], [7.98, 9.522, 25.263], [4.201, 9.518, 23.877], [0.067, 0.773, 24.163], [7.981, 2.521, 25.267], [8.724, 5.852, 16.194], [7.981, 6.022, 25.269], [2.73, 6.017, 25.272], [0.066, 7.772, 24.163], [3.874, 7.769, 25.694], [6.856, 9.603, 21.618], [3.879, 4.268, 25.696], [6.088, 0.42, 16.393], [5.315, 7.77, 24.166], [10.405, 9.374, 20.154], [4.203, 6.02, 23.884], [4.409, 0.811, 19.831], [1.432, 7.769, 25.639], [0.07, 4.273, 24.167], [5.481, 6.223, 19.983], [9.599, 0.782, 19.549], [9.125, 0.77, 25.688], [9.452, 9.524, 23.871], [2.81, 7.808, 21.77], [3.873, 0.764, 25.69], [1.483, 2.529, 23.683], [2.9, 9.734, 20.17], [10.357, 1.054, 14.983], [0.263, 7.677, 22.025], [1.422, 9.403, 21.548], [5.32, 4.272, 24.171], [8.296, 9.134, 16.146], [1.573, 2.632, 21.599], [8.578, 3.152, 16.457], [4.206, 2.522, 23.883], [1.479, 9.52, 23.68], [9.129, 4.27, 25.69], [5.315, 0.77, 24.164], [3.488, 0.993, 18.061], [1.731, 6.127, 21.577], [1.436, 4.272, 25.645], [4.235, 8.433, 18.196], [9.453, 6.022, 23.88], [6.958, 2.387, 21.395], [4.257, 4.245, 20.128], [8.003, 7.906, 21.437], [0.019, 4.286, 15.022], [8.212, 0.34, 18.282], [4.32, 1.158, 15.454], [6.656, 9.304, 17.7], [0.574, 0.52, 18.089], [0.127, 7.902, 14.95], [4.212, 4.066, 12.756], [2.3, 9.51, 17.73], [5.54, 2.449, 19.731], [0.805, 7.66, 17.724], [0.737, 6.045, 13.575], [6.384, 4.761, 12.739], [3.219, 1.954, 20.874], [6.876, 5.762, 14.649], [5.762, 9.605, 19.888], [1.741, 2.337, 17.669], [5.547, 0.696, 21.992], [2.529, 4.028, 18.758], [0.551, 2.499, 19.818], [8.478, 3.63, 11.498], [0.647, 0.957, 12.342], [8.712, 5.692, 13.142], [8.369, 0.975, 16.019], [1.031, 9.846, 14.208], [10.092, 2.572, 13.409], [2.653, 4.979, 14.124], [8.461, 7.803, 18.48]]}, "structure_after_r2SCAN": {"cell_angstrom": [10.5, 10.5, 31.0], "elements": "O O Si O O Si O Si Si O O O Si O O O O O O O O O O Si O O O O O Si Si O Si Si O O O O Si O O O O Si Si O Si Si Si O O Si Si O Si O O O Si O O O Si O Si O O Si O O O Si O O Hf O O O Hf O Hf O O O O O O Hf O O Hf O O O O O Hf O Hf O Hf O Hf O Hf Hf O Hf Hf Hf O Hf O O Hf O O Hf O Hf O Hf O O O O O O O O Hf Hf O Hf O O O O Hf O Hf O O O Tb Tb O O O Tb Tb O O Tb Tb O O Tb O O Tb O Tb O O O O O O Tb Tb Tb O O", "tags": "101110010000011110111100011001100101111000100010100000101101001000011010121221211211122112111121122211222212222121212122112212211112111222211212111111111111111111111111111111", "positions_angstrom": [[7.382, 6.011, 10.594], [4.267, 9.809, 8.912], [2.24, 1.308, 11.834], [6.333, 7.749, 14.093], [2.8, 2.587, 12.564], [1.011, 0.326, 6.865], [6.202, 9.382, 6.991], [6.063, 8.722, 12.849], [4.406, 6.244, 7.333], [1.91, 1.123, 5.763], [3.037, 5.492, 7.724], [6.726, 3.792, 5.304], [10.164, 8.204, 6.752], [1.124, 6.425, 10.07], [6.953, 1.466, 11.328], [2.875, 10.478, 12.643], [10.316, 4.888, 17.562], [7.624, 4.59, 7.722], [1.914, 8.149, 12.911], [7.13, 8.431, 11.645], [5.382, 2.208, 13.451], [2.648, 1.08, 10.274], [8.337, 10.475, 7.982], [10.288, 6.881, 9.293], [7.386, 8.302, 9.03], [1.712, 3.923, 9.407], [2.482, 10.56, 15.501], [5.408, 3.419, 7.585], [9.9, 5.67, 8.287], [3.01, 8.912, 12.05], [7.801, 5.113, 11.901], [10.489, 1.35, 7.57], [3.357, 1.663, 6.29], [1.738, 5.0, 10.633], [8.288, 2.269, 6.65], [0.736, 4.604, 11.877], [3.259, 5.235, 11.048], [2.974, 3.422, 15.702], [7.751, 7.599, 10.434], [9.252, 4.658, 5.8], [2.946, 2.609, 7.571], [0.332, 9.541, 6.139], [2.485, 9.011, 10.509], [2.288, 4.052, 7.899], [7.985, 3.82, 6.332], [8.599, 2.178, 9.286], [7.617, 2.641, 10.467], [4.647, 9.438, 7.371], [2.784, 10.191, 9.439], [0.233, 6.815, 6.117], [1.908, 10.267, 8.089], [6.268, 4.406, 8.575], [8.918, 1.454, 7.888], [4.84, 5.424, 5.968], [3.305, 4.983, 15.274], [10.433, 8.205, 8.366], [8.039, 1.803, 13.659], [6.394, 3.586, 9.949], [7.622, 9.087, 7.645], [9.366, 7.448, 10.511], [4.16, 0.255, 6.518], [5.475, 5.844, 8.542], [9.487, 4.853, 16.091], [4.175, 7.852, 7.124], [10.364, 5.351, 6.755], [8.543, 8.26, 6.592], [1.026, 4.237, 6.898], [6.652, 1.341, 12.952], [4.558, 8.494, 12.234], [4.233, 2.712, 5.374], [6.257, 10.284, 13.252], [5.255, 3.833, 5.989], [8.421, 3.174, 19.631], [6.557, 1.269, 25.334], [9.685, 4.644, 19.675], [6.56, 4.768, 25.344], [1.306, 1.267, 25.334], [8.266, 5.991, 20.271], [2.601, 10.009, 24.965], [4.906, 4.979, 15.031], [6.599, 6.644, 21.216], [9.327, 3.016, 23.575], [2.631, 4.895, 21.419], [0.035, 4.716, 21.61], [0.285, 6.5, 19.639], [8.999, 8.268, 25.386], [6.605, 6.515, 23.382], [9.435, 8.179, 16.319], [5.668, 4.839, 21.641], [6.602, 10.018, 23.377], [4.127, 8.396, 19.854], [0.537, 1.263, 21.694], [2.734, 6.109, 16.297], [5.378, 8.339, 21.712], [6.606, 3.025, 23.38], [2.795, 6.835, 19.441], [1.651, 6.256, 17.899], [1.354, 6.513, 23.382], [2.604, 3.012, 24.968], [6.558, 8.27, 25.336], [9.326, 8.0, 19.846], [8.117, 0.912, 20.986], [7.853, 10.015, 24.961], [4.074, 10.011, 23.575], [-0.06, 1.266, 23.861], [7.854, 3.014, 24.965], [8.711, 6.309, 15.994], [7.854, 6.515, 24.967], [2.603, 6.51, 24.97], [-0.061, 8.265, 23.861], [3.747, 8.262, 25.392], [6.711, 10.1, 21.319], [3.752, 4.761, 25.394], [5.995, 0.876, 16.205], [5.188, 8.263, 23.864], [10.297, 9.82, 19.859], [4.076, 6.513, 23.582], [4.273, 1.305, 19.483], [1.306, 8.262, 25.337], [-0.057, 4.766, 23.865], [5.383, 6.723, 19.666], [9.471, 1.255, 19.343], [8.998, 1.263, 25.386], [9.325, 10.017, 23.569], [2.673, 8.279, 21.46], [3.746, 1.257, 25.388], [1.356, 3.022, 23.381], [2.777, 10.239, 19.906], [10.437, 1.566, 14.936], [0.131, 8.149, 21.735], [1.291, 9.878, 21.254], [5.193, 4.765, 23.868], [8.284, 9.675, 15.918], [1.476, 3.114, 21.296], [8.342, 3.748, 15.998], [4.079, 3.015, 23.581], [1.352, 10.014, 23.378], [9.002, 4.764, 25.388], [5.188, 1.263, 23.862], [3.302, 1.471, 17.761], [1.6, 6.594, 21.279], [1.309, 4.765, 25.343], [4.086, 8.893, 17.928], [9.326, 6.516, 23.578], [6.813, 2.884, 21.09], [4.124, 4.713, 19.792], [7.853, 8.405, 21.101], [0.111, 4.679, 14.945], [8.057, 0.783, 18.13], [4.181, 1.506, 15.246], [6.546, 9.727, 17.428], [0.355, 0.988, 17.826], [-0.056, 8.246, 14.642], [4.238, 4.219, 12.613], [2.118, 9.95, 17.531], [5.434, 2.921, 19.385], [0.677, 8.088, 17.432], [0.683, 6.349, 13.371], [6.416, 4.835, 12.678], [3.133, 2.476, 20.561], [6.882, 5.762, 14.624], [5.62, 10.091, 19.593], [1.498, 2.792, 17.264], [5.411, 1.19, 21.699], [2.363, 4.458, 18.451], [0.428, 2.972, 19.562], [8.48, 3.659, 11.433], [0.65, 1.173, 12.211], [8.774, 5.703, 13.043], [8.358, 1.436, 15.869], [0.921, 10.184, 14.036], [10.147, 2.934, 13.213], [2.659, 5.322, 13.837], [8.328, 8.221, 18.197]]}, "notes_on_the_results": {"known_limit": "Where our DFT code holds a lanthanide's 4f shell in the core, it uses pslibrary's PAW files with an added f projector. That projector was set by agreement with VASP, so a repeat in VASP isn't wholly independent. "}, "run_times": ["melt and quench of 2 cells with the learned potential PET-MAD, 64 runs (174 atoms): 2,714 to 5,619 s each on 4 vCPUs (AMD EPYC, Intel Xeon).", "r²SCAN relaxation in our DFT code, 128 runs (174 atoms): 144 to 793 s each on 16 vCPUs (AMD EPYC, Intel Xeon).", "HSE06 single point in our DFT code, 4 runs (174 atoms): 538 to 1,112 s each on 16 vCPUs (AMD EPYC, Intel Xeon)."]}